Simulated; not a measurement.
{"formula": "LiAgRuCl6", "space_group": "P-31c", "property": "refractive index and optical absorption", "method": {"name": "r²SCAN by independent particles, moved to HSE06's gap, without excitons, local fields, phonons or spin–orbit coupling", "program": "dft", "known_error": "We have no test on magnets, and in our tests on 54 other crystals with direct gaps over 1.2 eV, it missed the refractive index measured below the gap by 3% on average."}, "notes": ["The onsets share the error of HSE06's gap. In our one test on a magnet of a 4d or 5d metal HSE06's gap was about 2 eV wider than the measured one, and in 44 magnetic insulators of 3d metals it missed by 0.7 eV on average.", "Coordinates of k are in the reciprocal axes of the conventional cell.", "The remaining notes are on the crystal's structure and ground state.", "r²SCAN can choose the wrong magnetic order, or give one to a crystal that really has none."], "caution": "Some of these results are doubtful; see the notes after them.", "structure": {"cell": {"a": 6.26, "c": 11.584}, "sites": [["Li", "2c", "1/3", "2/3", 0.25], ["Ag", "2b", 0, 0, 0], ["Ru", "2d", "2/3", "1/3", 0.25], ["Cl", "12i", 0.0214, 0.3673, 0.6333]], "relaxed_in": "r²SCAN", "starting_structure": "a calculated one from the Alexandria database"}, "values": {"refractive_index_at_long_wavelengths": 2.54, "electronic_permittivity": 6.44, "refractive_index_at_589_nm": 2.62, "refractive_index_at_589_nm_by_polarisation": {"across c": 2.14, "along c": 3.37}, "birefringence_at_long_wavelengths": 0.248, "birefringence_at_589_nm": 1.588, "abbe_number": null, "onset_of_direct_absorption_at_1_per_μm_eV": 1.44, "onset_above_band_gap_eV": 0.09, "onset_of_direct_absorption_at_10_per_μm_eV": 1.46, "direct_absorption_at_589_nm_per_μm": 8.4, "efficiency_of_an_ideal_solar_cell_0.5_μm_thick_by_direct_absorption_percent": 30.2}, "ground_state": {"method": "r²SCAN", "program": "dft", "energy_above_hull_meV_per_atom": 1, "magnetic_order": "antiferromagnetic"}, "notes_on_the_results": {"notes": ["Every transition is moved up by 1.19 eV, which makes the least direct gap 1.44 eV, as in HSE06. The band gap in HSE06 is 1.35 eV, and without phonons nothing is absorbed between the two.", "The transition across r²SCAN's least direct gap, at a point near k = (0.17, 0.17, 0.35), is weak: its Kane energy 2|p|²/m is 0.04 eV, as a mean over polarisations (0.07 across c and 0.00 along c). No transition at that point up to 3.0 eV higher has a mean Kane energy of 1 eV. But absorption is strong just above that gap, so the transition across the least direct gap doesn't describe the edge.", "The polarisations' onsets lie close together: their spread, from where one reaches 1 per μm to where all do, is 0.03 eV.", "Up to 8 eV, the mean ε₂, smoothed by 0.1 eV, has 6 peaks, of which the lowest in energy and the most prominent are 8.5 at 1.6 eV, 4.0 at 2.3 eV, 3.8 at 3.8 eV and 3.5 at 7.0 eV.", "Light of 589 nm lies above the direct gap, so the index there is the real part of a complex one, which we haven't tested and which can change fast with the wavelength. The mean index doesn't rise from 656 nm to 486, where it is 2.21 and 2.10, so it has no Abbe number.", "Sunlight (AM1.5G) offers 34.6 mA/cm² above the band gap of 1.35 eV, of which a film 500 nm thick on a mirror, with no reflection at its front, absorbs 31.2 by direct transitions. With only the radiative loss of a perfect absorber with that gap, a film's efficiency would be 30.2%. That is as uncertain as the absorption near the edge.", "The shift exceeds the gap that it corrects, so the strength of the absorption near the edge is uncertain. Where that absorption is strong, the index is uncertain too, even at long wavelengths. In a magnet one shift for all transitions is crude, and those within an ion's own shell, which colour many such crystals, are missing. Its magnetic order, with its orbitals, has less symmetry than the given structure, and so adds to any difference between polarisations. Domains, or warmth, would average that part out.", "The order of its spins splits polarisations that the given structure makes alike, so the spread of the onsets is unsure, and the birefringence may owe something to that order.", "The remaining notes are on the crystal's structure and ground state.", "The pattern of the opposed spins is in doubt, since the order that was lowest in rougher runs seems to lack a change of structure by which the ground state gained.", "A distortion to a lower symmetry strains the crystal by up to 0.4% and shifts atoms by up to 0.03 Å, which is averaged out in the structure that is given.", "Without a U, the gap in r²SCAN of a compound with moments on an open d shell can be several times too narrow.", "The ground state leaves out spin–orbit coupling, which is strong on Ru, and can change or remove the moments, and with them the order and any gap."]}, "run_times": {"this_property": ["HSE06 single point with band energies (18 atoms, 24 k-points, bands at 5 k-points, spin-polarised): 2.3 min on 16 vCPUs (Intel Xeon).", "r²SCAN single point with independent-particle optics (18 atoms, 96 k-points, 24-point k-mesh for the optics, 164 bands, k·p interpolation between the k-points, spin-polarised): 1.9 min on 16 vCPUs (Intel Xeon).", "r²SCAN single point with independent-particle optics (18 atoms, 96 k-points, 1 k-point for the optics, 33 empty bands, spin-polarised): 2.0 min on 16 vCPUs (Intel Xeon).", "Together these used 1.7 vCPU-hours."]}}